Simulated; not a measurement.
{"formula": "Ag8OF6", "space_group": "R-3", "property": "band gap", "method": {"name": "HSE06, without phonons or spin–orbit coupling, but for the values that name the coupling", "program": "dft", "known_error": "In our tests on 80 compounds of Cu or Ag, HSE06 missed the measured gap by 0.35 eV on average, and was usually too narrow."}, "notes": ["The change that spin–orbit coupling makes to the gap is from HSE06 made self-consistent with it.", "Coordinates of k are in the reciprocal axes of the conventional cell.", "The remaining notes are on the crystal's structure and ground state.", "r²SCAN puts Cu's and Ag's filled d levels too high, so such a compound's gap is typically 1 to 2 eV too narrow, and can close."], "values": {"band_gap_eV": 0.72, "gap_type": "indirect", "valence_top_at": "zone-boundary point k = (0.5, 0.5, 0)", "conduction_bottom_at": "Γ", "least_direct_gap_eV": 0.85, "least_direct_gap_at": "Γ", "band_gap_with_spin_orbit_eV": 0.7, "least_direct_gap_with_spin_orbit_eV": 0.78}, "structure": {"cell": {"a": 8.66, "c": 10.352}, "sites": [["Ag", "6c", 0, 0, 0.3573], ["Ag", "18f", 0.014, 0.2067, 0.1382], ["O", "3a", 0, 0, 0], ["F", "18f", 0.0169, 0.2708, 0.6132]], "relaxed_in": "r²SCAN", "starting_structure": "a calculated one from the Alexandria database"}, "ground_state": {"method": "r²SCAN", "program": "dft", "energy_above_hull_meV_per_atom": 32, "band_gap_eV": 0.0, "magnetic_order": "none"}, "notes_on_the_results": {"notes": ["The structure was relaxed as a metal's, since r²SCAN leaves it no gap."]}, "run_times": {"this_property": ["HSE06 single point with band energies, 4 runs (15 atoms): from 24 s (54 k-points, bands at 3 k-points) to 56 s (81 k-points, bands at 3 k-points) on 16 vCPUs (AMD EPYC), summing to 2.9 min.", "HSE06 single point, 2 runs (15 atoms): 38 s (54 k-points) and 49 s (81 k-points) on 16 vCPUs (AMD EPYC).", "r²SCAN+SOC single point with band energies (15 atoms, 128 k-points, with a search for the band edges over many further k-points): 17 s on 16 vCPUs (AMD EPYC).", "HSE06+SOC single point with band energies, 2 runs (15 atoms, 54 k-points): 3.0 min (bands at 1 k-point) and 3.4 min (bands at 3 k-points) on 32 vCPUs (AMD EPYC).", "Together these used 4.7 vCPU-hours."]}}